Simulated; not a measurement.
{"material": "amorphous Be₀.₇La₀.₃O₁.₁₅ on 4H-SiC", "family": "amorphous insulators on GaN and silicon carbide", "design": {"channel": "4H-SiC", "host": "Be", "guest": "La", "share": 0.3, "nitrogen": 0}, "what": "one periodic stack of amorphous Be₀.₇La₀.₃O₁.₁₅ and 4H-SiC(0001), with two interfaces", "formula": "Be37La16C120H24O73Si120", "method": "Quenched from the melt with the learned potential PET-MAD, and partly relaxed in r²SCAN with the channel's inner planes held. The barriers use this stack's line-up, HSE06 edges for the channel, and dielectric-dependent PBE0 edges for the vibrating glass. The channel is two mirrored halves, whose backs are capped with hydrogen and face each other across a gap.", "check_against_measurements": {"summary": "Barriers for holes were compared with 18 photoemission values from three groups, mostly of simple oxides on GaN. A change of insulator within one group's values was 0.63 eV off, against 1.03 eV for predicting no change, but among the metal oxides alone it was hardly better than predicting no change. Barriers for electrons failed the same check (1.6 eV off, no better than no change), and oxynitrides, the interface's own dipole and the other properties are unchecked.", "properties": {"barrier for holes": {"bar": "missed, with an error in a change of 0.63 eV, where 0.5 was allowed and predicting no change gives 1.03", "least_change_taken_as_resolved": "0.65 eV"}}, "failed": {"barrier for electrons": "an error in a change of 1.63 eV, against a bar of 0.50 and 1.60 for predicting no change"}}, "known_limit": "Against 12 measured cases on GaN and SiC, ten of this method's conduction edges were within about 0.8 eV, as often high as low. MgO's was about 3 eV too low, and that of an oxide of Al and Ti 1.5 eV too high. So a change in the barrier for electrons between insulators was no better than predicting none.", "caveats": ["By our own rule, a cell is partly crystallised if its cations' strongest Bragg peak is over half a perfect crystal's. Glassy ones have 0.15 to 0.4 of it, and some lie between.", "The hybrid's gaps of these glasses can miss those of real films by about 2 eV either way. Silica's is 9.9 eV against a measured 8.9 (Afanas'ev and Stesmans, 2000), and MgO's barriers on GaN are 2.3 eV for holes and 0.1 for electrons, against a measured 1.2 and 2.8 (Supardan and colleagues, 2019)."], "quench_ps": 14.1, "partly_crystallised": false, "strongest_bragg_peak_of_the_cations": 0.162, "barriers_ev": {"electrons": 1.465, "holes": 1.976}, "r2scan_gap_at_one_k_point_ev": 2.918, "largest_force_left_ev_angstrom": 0.184, "structure_from_learned_potential": {"lattice_angstrom": [[9.228, 5.328, 0.0], [-9.228, 5.328, 0.0], [0.0, 0.0, 43.924]], "sites_fractional": [["Si", 0.9961, 0.4993, 0.6243], ["Si", 0.1628, 0.8362, 0.6263], ["Si", 0.9966, 0.004, 0.6231], ["Si", 0.1675, 0.3362, 0.6237], ["Si", 0.3371, 0.6736, 0.6256], ["Si", 0.3301, 0.169, 0.6217], ["Si", 0.506, 0.5087, 0.6264], ["Si", 0.664, 0.8351, 0.6227], ["Si", 0.5019, 0.0015, 0.6236], ["Si", 0.6693, 0.3359, 0.6226], ["Si", 0.833, 0.6752, 0.625], ["Si", 0.8336, 0.1695, 0.6234], ["C", 0.1658, 0.6689, 0.6119], ["C", 0.3324, 0.0008, 0.6106], ["C", 0.1636, 0.1688, 0.6087], ["C", 0.3357, 0.5045, 0.6113], ["C", 0.4991, 0.8354, 0.6087], ["C", 0.5011, 0.3377, 0.6105], ["C", 0.6679, 0.6707, 0.6093], ["C", 0.8312, 0.0027, 0.6093], ["C", 0.6676, 0.1686, 0.6089], ["C", 0.8339, 0.5068, 0.6102], ["C", 1.0, 0.8381, 0.6099], ["C", 0.0007, 0.3359, 0.6095], ["Si", 0.1666, 0.6671, 0.5676], ["Si", 0.3327, 0.9994, 0.5669], ["Si", 0.1657, 0.1668, 0.5661], ["Si", 0.3341, 0.5012, 0.5674], ["Si", 0.4995, 0.8333, 0.5663], ["Si", 0.5004, 0.3347, 0.5669], ["Si", 0.6668, 0.667, 0.5666], ["Si", 0.8328, 0.0003, 0.5663], ["Si", 0.6668, 0.1666, 0.5663], ["Si", 0.8336, 0.5017, 0.5668], ["Si", 0.9999, 0.8339, 0.5668], ["Si", 0.0002, 0.3338, 0.5665], ["C", 0.1667, 0.5, 0.5524], ["C", 0.3333, 0.8333, 0.5524], ["C", 0.1667, 1.0, 0.5524], ["C", 0.3333, 0.3333, 0.5524], ["C", 0.5, 0.6667, 0.5524], ["C", 0.5, 0.1667, 0.5524], ["C", 0.6667, 0.5, 0.5524], ["C", 0.8333, 0.8333, 0.5524], ["C", 0.6667, 1.0, 0.5524], ["C", 0.8333, 0.3333, 0.5524], ["C", 0.0, 0.6667, 0.5524], ["C", 0.0, 0.1667, 0.5524], ["Si", 0.1667, 0.5, 0.5093], ["Si", 0.3333, 0.8333, 0.5093], ["Si", 0.1667, 1.0, 0.5093], ["Si", 0.3333, 0.3333, 0.5093], ["Si", 0.5, 0.6667, 0.5093], ["Si", 0.5, 0.1667, 0.5093], ["Si", 0.6667, 0.5, 0.5093], ["Si", 0.8333, 0.8333, 0.5093], ["Si", 0.6667, 1.0, 0.5093], ["Si", 0.8333, 0.3333, 0.5093], ["Si", 0.0, 0.6667, 0.5093], ["Si", 0.0, 0.1667, 0.5093], ["C", 0.1667, 0.6667, 0.4949], ["C", 0.3333, 0.0, 0.4949], ["C", 0.1667, 0.1667, 0.4949], ["C", 0.3333, 0.5, 0.4949], ["C", 0.5, 0.8333, 0.4949], ["C", 0.5, 0.3333, 0.4949], ["C", 0.6667, 0.6667, 0.4949], ["C", 0.8333, 0.0, 0.4949], ["C", 0.6667, 0.1667, 0.4949], ["C", 0.8333, 0.5, 0.4949], ["C", 0.0, 0.8333, 0.4949], ["C", 0.0, 0.3333, 0.4949], ["Si", 0.1667, 0.6667, 0.4519], ["Si", 0.3333, 0.0, 0.4519], ["Si", 0.1667, 0.1667, 0.4519], ["Si", 0.3333, 0.5, 0.4519], ["Si", 0.5, 0.8333, 0.4519], ["Si", 0.5, 0.3333, 0.4519], ["Si", 0.6667, 0.6667, 0.4519], ["Si", 0.8333, 0.0, 0.4519], ["Si", 0.6667, 0.1667, 0.4519], ["Si", 0.8333, 0.5, 0.4519], ["Si", 0.0, 0.8333, 0.4519], ["Si", 0.0, 0.3333, 0.4519], ["C", 1.0, 0.5, 0.4377], ["C", 0.1667, 0.8333, 0.4377], ["C", 0.0, 0.0, 0.4377], ["C", 0.1667, 0.3333, 0.4377], ["C", 0.3333, 0.6667, 0.4377], ["C", 0.3333, 0.1667, 0.4377], ["C", 0.5, 0.5, 0.4377], ["C", 0.6667, 0.8333, 0.4377], ["C", 0.5, 1.0, 0.4377], ["C", 0.6667, 0.3333, 0.4377], ["C", 0.8333, 0.6667, 0.4377], ["C", 0.8333, 0.1667, 0.4377], ["Si", 1.0, 0.5, 0.3946], ["Si", 0.1667, 0.8333, 0.3946], ["Si", 0.0, 0.0, 0.3946], ["Si", 0.1667, 0.3333, 0.3946], ["Si", 0.3333, 0.6667, 0.3946], ["Si", 0.3333, 0.1667, 0.3946], ["Si", 0.5, 0.5, 0.3946], ["Si", 0.6667, 0.8333, 0.3946], ["Si", 0.5, 1.0, 0.3946], ["Si", 0.6667, 0.3333, 0.3946], ["Si", 0.8333, 0.6667, 0.3946], ["Si", 0.8333, 0.1667, 0.3946], ["C", 0.1667, 0.6667, 0.3803], ["C", 0.3333, 0.0, 0.3803], ["C", 0.1667, 0.1667, 0.3803], ["C", 0.3333, 0.5, 0.3803], ["C", 0.5, 0.8333, 0.3803], ["C", 0.5, 0.3333, 0.3803], ["C", 0.6667, 0.6667, 0.3803], ["C", 0.8333, 0.0, 0.3803], ["C", 0.6667, 0.1667, 0.3803], ["C", 0.8333, 0.5, 0.3803], ["C", 0.0, 0.8333, 0.3803], ["C", 0.0, 0.3333, 0.3803], ["H", 0.1667, 0.6667, 0.3559], ["H", 0.3333, 0.0, 0.3559], ["H", 0.1667, 0.1667, 0.3559], ["H", 0.3333, 0.5, 0.3559], ["H", 0.5, 0.8333, 0.3559], ["H", 0.5, 0.3333, 0.3559], ["H", 0.6667, 0.6667, 0.3559], ["H", 0.8333, 0.0, 0.3559], ["H", 0.6667, 0.1667, 0.3559], ["H", 0.8333, 0.5, 0.3559], ["H", 0.0, 0.8333, 0.3559], ["H", 0.0, 0.3333, 0.3559], ["Si", 0.0041, 0.5002, 0.0017], ["Si", 0.1663, 0.8275, 0.9993], ["Si", 0.9994, 0.999, 0.9981], ["Si", 0.1662, 0.3332, 0.0011], ["Si", 0.3335, 0.6679, 0.9986], ["Si", 0.3324, 0.164, 0.9982], ["Si", 0.5063, 0.506, 0.0011], ["Si", 0.6714, 0.8334, 0.0001], ["Si", 0.5044, 0.0018, 0.9987], ["Si", 0.6658, 0.332, 0.0007], ["Si", 0.8327, 0.6644, 0.9999], ["Si", 0.8364, 0.171, 0.0007], ["C", 0.1687, 0.6657, 0.0151], ["C", 0.3342, 0.9979, 0.0128], ["C", 0.1665, 0.1649, 0.0133], ["C", 0.3354, 0.5014, 0.0136], ["C", 0.5026, 0.8334, 0.0126], ["C", 0.499, 0.3333, 0.0137], ["C", 0.6708, 0.6694, 0.0156], ["C", 0.8351, 0.002, 0.0137], ["C", 0.668, 0.1669, 0.0147], ["C", 0.8349, 0.4991, 0.014], ["C", 0.0012, 0.8329, 0.013], ["C", 0.0014, 0.3341, 0.0157], ["Si", 0.1673, 0.6667, 0.0577], ["Si", 0.3334, 0.9997, 0.0566], ["Si", 0.1665, 0.1659, 0.0568], ["Si", 0.3336, 0.5005, 0.0571], ["Si", 0.5003, 0.8333, 0.0567], ["Si", 0.4993, 0.3329, 0.0571], ["Si", 0.6676, 0.6674, 0.0579], ["Si", 0.8337, 0.0003, 0.0571], ["Si", 0.6667, 0.1664, 0.0575], ["Si", 0.8336, 0.5, 0.0574], ["Si", 0.0003, 0.8335, 0.0567], ["Si", 0.0001, 0.3334, 0.0581], ["C", 0.1667, 0.5, 0.0715], ["C", 0.3333, 0.8333, 0.0715], ["C", 0.1667, 1.0, 0.0715], ["C", 0.3333, 0.3333, 0.0715], ["C", 0.5, 0.6667, 0.0715], ["C", 0.5, 0.1667, 0.0715], ["C", 0.6667, 0.5, 0.0715], ["C", 0.8333, 0.8333, 0.0715], ["C", 0.6667, 1.0, 0.0715], ["C", 0.8333, 0.3333, 0.0715], ["C", 0.0, 0.6667, 0.0715], ["C", 0.0, 0.1667, 0.0715], ["Si", 0.1667, 0.5, 0.1146], ["Si", 0.3333, 0.8333, 0.1146], ["Si", 0.1667, 1.0, 0.1146], ["Si", 0.3333, 0.3333, 0.1146], ["Si", 0.5, 0.6667, 0.1146], ["Si", 0.5, 0.1667, 0.1146], ["Si", 0.6667, 0.5, 0.1146], ["Si", 0.8333, 0.8333, 0.1146], ["Si", 0.6667, 1.0, 0.1146], ["Si", 0.8333, 0.3333, 0.1146], ["Si", 0.0, 0.6667, 0.1146], ["Si", 0.0, 0.1667, 0.1146], ["C", 0.1667, 0.6667, 0.129], ["C", 0.3333, 0.0, 0.129], ["C", 0.1667, 0.1667, 0.129], ["C", 0.3333, 0.5, 0.129], ["C", 0.5, 0.8333, 0.129], ["C", 0.5, 0.3333, 0.129], ["C", 0.6667, 0.6667, 0.129], ["C", 0.8333, 0.0, 0.129], ["C", 0.6667, 0.1667, 0.129], ["C", 0.8333, 0.5, 0.129], ["C", 0.0, 0.8333, 0.129], ["C", 0.0, 0.3333, 0.129], ["Si", 0.1667, 0.6667, 0.172], ["Si", 0.3333, 0.0, 0.172], ["Si", 0.1667, 0.1667, 0.172], ["Si", 0.3333, 0.5, 0.172], ["Si", 0.5, 0.8333, 0.172], ["Si", 0.5, 0.3333, 0.172], ["Si", 0.6667, 0.6667, 0.172], ["Si", 0.8333, 0.0, 0.172], ["Si", 0.6667, 0.1667, 0.172], ["Si", 0.8333, 0.5, 0.172], ["Si", 0.0, 0.8333, 0.172], ["Si", 0.0, 0.3333, 0.172], ["C", 1.0, 0.5, 0.1862], ["C", 0.1667, 0.8333, 0.1862], ["C", 0.0, 0.0, 0.1862], ["C", 0.1667, 0.3333, 0.1862], ["C", 0.3333, 0.6667, 0.1862], ["C", 0.3333, 0.1667, 0.1862], ["C", 0.5, 0.5, 0.1862], ["C", 0.6667, 0.8333, 0.1862], ["C", 0.5, 1.0, 0.1862], ["C", 0.6667, 0.3333, 0.1862], ["C", 0.8333, 0.6667, 0.1862], ["C", 0.8333, 0.1667, 0.1862], ["Si", 1.0, 0.5, 0.2293], ["Si", 0.1667, 0.8333, 0.2293], ["Si", 0.0, 0.0, 0.2293], ["Si", 0.1667, 0.3333, 0.2293], ["Si", 0.3333, 0.6667, 0.2293], ["Si", 0.3333, 0.1667, 0.2293], ["Si", 0.5, 0.5, 0.2293], ["Si", 0.6667, 0.8333, 0.2293], ["Si", 0.5, 1.0, 0.2293], ["Si", 0.6667, 0.3333, 0.2293], ["Si", 0.8333, 0.6667, 0.2293], ["Si", 0.8333, 0.1667, 0.2293], ["C", 0.1667, 0.6667, 0.2437], ["C", 0.3333, 0.0, 0.2437], ["C", 0.1667, 0.1667, 0.2437], ["C", 0.3333, 0.5, 0.2437], ["C", 0.5, 0.8333, 0.2437], ["C", 0.5, 0.3333, 0.2437], ["C", 0.6667, 0.6667, 0.2437], ["C", 0.8333, 0.0, 0.2437], ["C", 0.6667, 0.1667, 0.2437], ["C", 0.8333, 0.5, 0.2437], ["C", 0.0, 0.8333, 0.2437], ["C", 0.0, 0.3333, 0.2437], ["H", 0.1667, 0.6667, 0.268], ["H", 0.3333, 0.0, 0.268], ["H", 0.1667, 0.1667, 0.268], ["H", 0.3333, 0.5, 0.268], ["H", 0.5, 0.8333, 0.268], ["H", 0.5, 0.3333, 0.268], ["H", 0.6667, 0.6667, 0.268], ["H", 0.8333, 0.0, 0.268], ["H", 0.6667, 0.1667, 0.268], ["H", 0.8333, 0.5, 0.268], ["H", 0.0, 0.8333, 0.268], ["H", 0.0, 0.3333, 0.268], ["Be", 0.5346, 0.3375, 0.7531], ["O", 0.8025, 0.3935, 0.7866], ["Be", 0.6752, 0.6597, 0.9485], ["O", 0.583, 0.1457, 0.8082], ["Be", 0.2319, 0.2354, 0.6761], ["O", 0.353, 0.5598, 0.9044], ["O", 0.8352, 0.7048, 0.6628], ["Be", 0.9534, 0.5127, 0.7966], ["O", 0.5252, 0.0196, 0.9615], ["O", 0.3252, 0.2834, 0.8427], ["O", 0.4754, 0.1794, 0.7473], ["O", 0.2687, 0.2425, 0.7098], ["Be", 0.0553, 0.6986, 0.8841], ["Be", 0.6375, 0.8844, 0.8423], ["La", 0.146, 0.3217, 0.8189], ["Be", 0.8273, 0.7613, 0.898], ["Be", 0.881, 0.0359, 0.8089], ["O", 0.7018, 0.9043, 0.7599], ["Be", 0.3299, 0.2386, 0.8751], ["O", 0.8615, 0.8774, 0.8738], ["O", 0.7658, 0.6309, 0.7705], ["O", 0.1348, 0.4503, 0.8674], ["La", 0.5065, 0.8116, 0.9154], ["O", 0.982, 0.002, 0.6615], ["O", 0.6898, 0.8281, 0.9619], ["La", 0.492, 0.1859, 0.693], ["O", 0.1348, 0.8367, 0.6632], ["La", 0.9481, 0.8117, 0.8289], ["O", 0.325, 0.1597, 0.9611], ["O", 0.8031, 0.3394, 0.7107], ["O", 0.8093, 0.6465, 0.9629], ["La", 0.1602, 0.5156, 0.698], ["Be", 0.0239, 0.3114, 0.8839], ["La", 0.2258, 0.7386, 0.7831], ["Be", 0.1635, 0.8289, 0.7049], ["O", 0.5328, 0.5342, 0.6631], ["O", 0.3203, 0.6751, 0.9614], ["O", 0.0555, 0.3253, 0.7409], ["Be", 0.8741, 0.057, 0.678], ["O", 0.3366, 0.9491, 0.8211], ["Be", 0.1732, 0.663, 0.9477], ["O", 0.9821, 0.9906, 0.9607], ["O", 0.8038, 0.0169, 0.9166], ["Be", 0.0143, 0.3392, 0.9512], ["O", 0.2416, 0.2823, 0.7725], ["O", 0.3322, 0.9435, 0.7138], ["O", 0.6928, 0.2036, 0.9163], ["O", 0.0734, 0.49, 0.8093], ["O", 0.2628, 0.7026, 0.8415], ["O", 0.7546, 0.8823, 0.8177], ["Be", 0.6975, 0.8793, 0.7224], ["Be", 0.3954, 0.3982, 0.7168], ["O", 0.527, 0.5321, 0.9641], ["Be", 0.8373, 0.9599, 0.9462], ["O", 0.8568, 0.195, 0.9634], ["O", 0.1147, 0.676, 0.7226], ["O", 0.0259, 0.8593, 0.71], ["Be", 0.4113, 0.7045, 0.8329], ["Be", 0.9928, 0.8552, 0.6747], ["O", 0.8411, 0.172, 0.6613], ["O", 0.0188, 0.4974, 0.9633], ["O", 0.1721, 0.3268, 0.6613], ["O", 0.9777, 0.5736, 0.86], ["Be", 0.7158, 0.4928, 0.7939], ["Be", 0.6127, 0.1717, 0.9471], ["La", 0.3555, 0.166, 0.8004], ["O", 0.1487, 0.6472, 0.9108], ["La", 0.0623, 0.0488, 0.7443], ["Be", 0.211, 0.3643, 0.7482], ["O", 0.5472, 0.3989, 0.7852], ["Be", 0.8289, 0.1728, 0.8458], ["O", 0.975, 0.4714, 0.6614], ["Be", 0.5119, 0.8493, 0.6749], ["Be", 0.3538, 0.0139, 0.7478], ["O", 0.399, 0.5673, 0.8149], ["Be", 0.1083, 0.5552, 0.8446], ["Be", 0.8214, 0.1708, 0.9251], ["O", 0.3549, 0.6961, 0.6629], ["O", 0.0245, 0.046, 0.8022], ["La", 0.5487, 0.619, 0.7641], ["O", 0.3393, 0.497, 0.7309], ["O", 0.1573, 0.7972, 0.9624], ["O", 0.5447, 0.8709, 0.7105], ["O", 0.316, 0.1739, 0.6587], ["O", 0.7398, 0.5337, 0.8319], ["O", 0.4908, 0.3257, 0.8879], ["O", 0.9432, 0.7173, 0.9054], ["Be", 0.2661, 0.8467, 0.8487], ["O", 0.6907, 0.7264, 0.7131], ["O", 0.5503, 0.4291, 0.7249], ["Be", 0.485, 0.9829, 0.8017], ["O", 0.5089, 0.9921, 0.6606], ["La", 0.5545, 0.1405, 0.8701], ["O", 0.9603, 0.1755, 0.8639], ["O", 0.849, 0.1649, 0.8071], ["O", 0.6862, 0.3272, 0.6594], ["O", 0.7015, 0.0275, 0.8611], ["Be", 0.8449, 0.0154, 0.8807], ["Be", 0.6583, 0.6899, 0.6776], ["O", 0.6611, 0.3206, 0.9634], ["O", 0.1515, 0.3372, 0.9639], ["La", 0.8392, 0.4851, 0.9262], ["La", 0.5332, 0.5361, 0.8573], ["O", 0.2158, 0.1613, 0.8987], ["O", 0.2115, 0.973, 0.7654], ["O", 0.0054, 0.676, 0.795], ["O", 0.7909, 0.3071, 0.8457], ["O", 0.5269, 0.7494, 0.8609], ["La", 0.8405, 0.6104, 0.7227], ["Be", 0.6578, 0.893, 0.7925], ["La", 0.3448, 0.3637, 0.9313], ["Be", 0.8304, 0.4697, 0.8465], ["Be", 0.7454, 0.2573, 0.8101], ["Be", 0.4448, 0.9018, 0.7281], ["O", 0.6524, 0.8299, 0.6604], ["O", 0.4403, 0.9348, 0.7627], ["La", 0.8092, 0.193, 0.7472], ["La", 0.1896, 0.954, 0.9197], ["Be", 0.214, 0.5573, 0.8946], ["O", 0.8473, 0.0335, 0.7123], ["Be", 0.826, 0.333, 0.6755], ["O", 0.975, 0.3178, 0.9162], ["O", 0.6748, 0.6664, 0.9125], ["O", 0.1437, 0.8506, 0.8661], ["O", 0.5197, 0.859, 0.8107], ["O", 0.4016, 0.9468, 0.897]]}, "structure_after_r2scan": {"lattice_angstrom": [[9.228, 5.328, 0.0], [-9.228, 5.328, 0.0], [0.0, 0.0, 43.924]], "sites_fractional": [["Si", 0.9948, 0.4958, 0.6246], ["Si", 0.1622, 0.8339, 0.6257], ["Si", 0.9967, 0.0018, 0.6228], ["Si", 0.1674, 0.333, 0.6236], ["Si", 0.3357, 0.6705, 0.6251], ["Si", 0.3305, 0.1671, 0.6218], ["Si", 0.5053, 0.5057, 0.6259], ["Si", 0.6635, 0.8322, 0.6222], ["Si", 0.5015, 0.9989, 0.6232], ["Si", 0.6681, 0.3333, 0.6227], ["Si", 0.8324, 0.6723, 0.6244], ["Si", 0.8331, 0.1667, 0.6232], ["C", 0.1644, 0.6661, 0.6119], ["C", 0.3322, 0.999, 0.6104], ["C", 0.1638, 0.1664, 0.6086], ["C", 0.3347, 0.5018, 0.6111], ["C", 0.4986, 0.8329, 0.6084], ["C", 0.5006, 0.3354, 0.6103], ["C", 0.6674, 0.6683, 0.6088], ["C", 0.831, 0.0003, 0.6092], ["C", 0.6673, 0.1667, 0.6088], ["C", 0.8332, 0.5041, 0.6102], ["C", 0.9994, 0.836, 0.6095], ["C", 0.0005, 0.3334, 0.6095], ["Si", 0.1661, 0.6664, 0.5676], ["Si", 0.3328, 0.9992, 0.5669], ["Si", 0.1657, 0.1664, 0.5661], ["Si", 0.3339, 0.5006, 0.5674], ["Si", 0.4995, 0.8328, 0.5662], ["Si", 0.5004, 0.3343, 0.5669], ["Si", 0.6667, 0.6665, 0.5664], ["Si", 0.8328, 0.0, 0.5663], ["Si", 0.6668, 0.1663, 0.5663], ["Si", 0.8335, 0.5013, 0.5669], ["Si", 0.9998, 0.8337, 0.5667], ["Si", 0.0003, 0.3334, 0.5666], ["C", 0.1667, 0.5, 0.5524], ["C", 0.3333, 0.8333, 0.5524], ["C", 0.1667, 1.0, 0.5524], ["C", 0.3333, 0.3333, 0.5524], ["C", 0.5, 0.6667, 0.5524], ["C", 0.5, 0.1667, 0.5524], ["C", 0.6667, 0.5, 0.5524], ["C", 0.8333, 0.8333, 0.5524], ["C", 0.6667, 1.0, 0.5524], ["C", 0.8333, 0.3333, 0.5524], ["C", 0.0, 0.6667, 0.5524], ["C", 0.0, 0.1667, 0.5524], ["Si", 0.1667, 0.5, 0.5093], ["Si", 0.3333, 0.8333, 0.5093], ["Si", 0.1667, 1.0, 0.5093], ["Si", 0.3333, 0.3333, 0.5093], ["Si", 0.5, 0.6667, 0.5093], ["Si", 0.5, 0.1667, 0.5093], ["Si", 0.6667, 0.5, 0.5093], ["Si", 0.8333, 0.8333, 0.5093], ["Si", 0.6667, 1.0, 0.5093], ["Si", 0.8333, 0.3333, 0.5093], ["Si", 0.0, 0.6667, 0.5093], ["Si", 0.0, 0.1667, 0.5093], ["C", 0.1667, 0.6667, 0.4949], ["C", 0.3333, 0.0, 0.4949], ["C", 0.1667, 0.1667, 0.4949], ["C", 0.3333, 0.5, 0.4949], ["C", 0.5, 0.8333, 0.4949], ["C", 0.5, 0.3333, 0.4949], ["C", 0.6667, 0.6667, 0.4949], ["C", 0.8333, 0.0, 0.4949], ["C", 0.6667, 0.1667, 0.4949], ["C", 0.8333, 0.5, 0.4949], ["C", 0.0, 0.8333, 0.4949], ["C", 0.0, 0.3333, 0.4949], ["Si", 0.1667, 0.6667, 0.4519], ["Si", 0.3333, 0.0, 0.4519], ["Si", 0.1667, 0.1667, 0.4519], ["Si", 0.3333, 0.5, 0.4519], ["Si", 0.5, 0.8333, 0.4519], ["Si", 0.5, 0.3333, 0.4519], ["Si", 0.6667, 0.6667, 0.4519], ["Si", 0.8333, 0.0, 0.4519], ["Si", 0.6667, 0.1667, 0.4519], ["Si", 0.8333, 0.5, 0.4519], ["Si", 0.0, 0.8333, 0.4519], ["Si", 0.0, 0.3333, 0.4519], ["C", 1.0, 0.5, 0.4377], ["C", 0.1667, 0.8333, 0.4377], ["C", 0.0, 0.0, 0.4377], ["C", 0.1667, 0.3333, 0.4377], ["C", 0.3333, 0.6667, 0.4377], ["C", 0.3333, 0.1667, 0.4377], ["C", 0.5, 0.5, 0.4377], ["C", 0.6667, 0.8333, 0.4377], ["C", 0.5, 1.0, 0.4377], ["C", 0.6667, 0.3333, 0.4377], ["C", 0.8333, 0.6667, 0.4377], ["C", 0.8333, 0.1667, 0.4377], ["Si", 1.0, 0.5, 0.3946], ["Si", 0.1667, 0.8333, 0.3946], ["Si", 0.0, 0.0, 0.3946], ["Si", 0.1667, 0.3333, 0.3946], ["Si", 0.3333, 0.6667, 0.3946], ["Si", 0.3333, 0.1667, 0.3946], ["Si", 0.5, 0.5, 0.3946], ["Si", 0.6667, 0.8333, 0.3946], ["Si", 0.5, 1.0, 0.3946], ["Si", 0.6667, 0.3333, 0.3946], ["Si", 0.8333, 0.6667, 0.3946], ["Si", 0.8333, 0.1667, 0.3946], ["C", 0.1667, 0.6667, 0.3803], ["C", 0.3333, 0.0, 0.3803], ["C", 0.1667, 0.1667, 0.3803], ["C", 0.3333, 0.5, 0.3803], ["C", 0.5, 0.8333, 0.3803], ["C", 0.5, 0.3333, 0.3803], ["C", 0.6667, 0.6667, 0.3803], ["C", 0.8333, 0.0, 0.3803], ["C", 0.6667, 0.1667, 0.3803], ["C", 0.8333, 0.5, 0.3803], ["C", 0.0, 0.8333, 0.3803], ["C", 0.0, 0.3333, 0.3803], ["H", 0.1667, 0.6667, 0.3559], ["H", 0.3333, 0.0, 0.3559], ["H", 0.1667, 0.1667, 0.3559], ["H", 0.3333, 0.5, 0.3559], ["H", 0.5, 0.8333, 0.3559], ["H", 0.5, 0.3333, 0.3559], ["H", 0.6667, 0.6667, 0.3559], ["H", 0.8333, 0.0, 0.3559], ["H", 0.6667, 0.1667, 0.3559], ["H", 0.8333, 0.5, 0.3559], ["H", 0.0, 0.8333, 0.3559], ["H", 0.0, 0.3333, 0.3559], ["Si", 0.0034, 0.4981, 0.0021], ["Si", 0.1654, 0.8265, 0.9992], ["Si", 0.9978, 0.9973, 0.9989], ["Si", 0.1661, 0.3317, 0.0009], ["Si", 0.3324, 0.667, 0.9988], ["Si", 0.3296, 0.1613, 0.9981], ["Si", 0.5044, 0.5044, 0.0017], ["Si", 0.6691, 0.8311, 0.0008], ["Si", 0.5027, 0.9997, 0.9989], ["Si", 0.6636, 0.3301, 0.0011], ["Si", 0.8314, 0.6626, 0.0002], ["Si", 0.8353, 0.1693, 0.0013], ["C", 0.1675, 0.665, 0.0152], ["C", 0.333, 0.9965, 0.0128], ["C", 0.165, 0.1634, 0.0135], ["C", 0.3339, 0.5004, 0.0138], ["C", 0.5013, 0.832, 0.013], ["C", 0.4971, 0.3313, 0.0138], ["C", 0.6698, 0.6677, 0.016], ["C", 0.8335, 0.0003, 0.0141], ["C", 0.6668, 0.1655, 0.0149], ["C", 0.8338, 0.4973, 0.014], ["C", 0.0001, 0.8315, 0.0131], ["C", 0.0012, 0.3323, 0.0159], ["Si", 0.1671, 0.6666, 0.0576], ["Si", 0.3332, 0.9993, 0.0565], ["Si", 0.1662, 0.1657, 0.0568], ["Si", 0.3332, 0.5003, 0.0571], ["Si", 0.5, 0.833, 0.0568], ["Si", 0.4988, 0.3324, 0.057], ["Si", 0.6674, 0.6671, 0.058], ["Si", 0.8334, 0.0001, 0.0573], ["Si", 0.6665, 0.1662, 0.0575], ["Si", 0.8334, 0.4995, 0.0574], ["Si", 0.0002, 0.8332, 0.0567], ["Si", 0.0002, 0.3331, 0.0581], ["C", 0.1667, 0.5, 0.0715], ["C", 0.3333, 0.8333, 0.0715], ["C", 0.1667, 1.0, 0.0715], ["C", 0.3333, 0.3333, 0.0715], ["C", 0.5, 0.6667, 0.0715], ["C", 0.5, 0.1667, 0.0715], ["C", 0.6667, 0.5, 0.0715], ["C", 0.8333, 0.8333, 0.0715], ["C", 0.6667, 1.0, 0.0715], ["C", 0.8333, 0.3333, 0.0715], ["C", 0.0, 0.6667, 0.0715], ["C", 0.0, 0.1667, 0.0715], ["Si", 0.1667, 0.5, 0.1146], ["Si", 0.3333, 0.8333, 0.1146], ["Si", 0.1667, 1.0, 0.1146], ["Si", 0.3333, 0.3333, 0.1146], ["Si", 0.5, 0.6667, 0.1146], ["Si", 0.5, 0.1667, 0.1146], ["Si", 0.6667, 0.5, 0.1146], ["Si", 0.8333, 0.8333, 0.1146], ["Si", 0.6667, 1.0, 0.1146], ["Si", 0.8333, 0.3333, 0.1146], ["Si", 0.0, 0.6667, 0.1146], ["Si", 0.0, 0.1667, 0.1146], ["C", 0.1667, 0.6667, 0.129], ["C", 0.3333, 0.0, 0.129], ["C", 0.1667, 0.1667, 0.129], ["C", 0.3333, 0.5, 0.129], ["C", 0.5, 0.8333, 0.129], ["C", 0.5, 0.3333, 0.129], ["C", 0.6667, 0.6667, 0.129], ["C", 0.8333, 0.0, 0.129], ["C", 0.6667, 0.1667, 0.129], ["C", 0.8333, 0.5, 0.129], ["C", 0.0, 0.8333, 0.129], ["C", 0.0, 0.3333, 0.129], ["Si", 0.1667, 0.6667, 0.172], ["Si", 0.3333, 0.0, 0.172], ["Si", 0.1667, 0.1667, 0.172], ["Si", 0.3333, 0.5, 0.172], ["Si", 0.5, 0.8333, 0.172], ["Si", 0.5, 0.3333, 0.172], ["Si", 0.6667, 0.6667, 0.172], ["Si", 0.8333, 0.0, 0.172], ["Si", 0.6667, 0.1667, 0.172], ["Si", 0.8333, 0.5, 0.172], ["Si", 0.0, 0.8333, 0.172], ["Si", 0.0, 0.3333, 0.172], ["C", 1.0, 0.5, 0.1862], ["C", 0.1667, 0.8333, 0.1862], ["C", 0.0, 0.0, 0.1862], ["C", 0.1667, 0.3333, 0.1862], ["C", 0.3333, 0.6667, 0.1862], ["C", 0.3333, 0.1667, 0.1862], ["C", 0.5, 0.5, 0.1862], ["C", 0.6667, 0.8333, 0.1862], ["C", 0.5, 1.0, 0.1862], ["C", 0.6667, 0.3333, 0.1862], ["C", 0.8333, 0.6667, 0.1862], ["C", 0.8333, 0.1667, 0.1862], ["Si", 1.0, 0.5, 0.2293], ["Si", 0.1667, 0.8333, 0.2293], ["Si", 0.0, 0.0, 0.2293], ["Si", 0.1667, 0.3333, 0.2293], ["Si", 0.3333, 0.6667, 0.2293], ["Si", 0.3333, 0.1667, 0.2293], ["Si", 0.5, 0.5, 0.2293], ["Si", 0.6667, 0.8333, 0.2293], ["Si", 0.5, 1.0, 0.2293], ["Si", 0.6667, 0.3333, 0.2293], ["Si", 0.8333, 0.6667, 0.2293], ["Si", 0.8333, 0.1667, 0.2293], ["C", 0.1667, 0.6667, 0.2437], ["C", 0.3333, 0.0, 0.2437], ["C", 0.1667, 0.1667, 0.2437], ["C", 0.3333, 0.5, 0.2437], ["C", 0.5, 0.8333, 0.2437], ["C", 0.5, 0.3333, 0.2437], ["C", 0.6667, 0.6667, 0.2437], ["C", 0.8333, 0.0, 0.2437], ["C", 0.6667, 0.1667, 0.2437], ["C", 0.8333, 0.5, 0.2437], ["C", 0.0, 0.8333, 0.2437], ["C", 0.0, 0.3333, 0.2437], ["H", 0.1667, 0.6667, 0.268], ["H", 0.3333, 0.0, 0.268], ["H", 0.1667, 0.1667, 0.268], ["H", 0.3333, 0.5, 0.268], ["H", 0.5, 0.8333, 0.268], ["H", 0.5, 0.3333, 0.268], ["H", 0.6667, 0.6667, 0.268], ["H", 0.8333, 0.0, 0.268], ["H", 0.6667, 0.1667, 0.268], ["H", 0.8333, 0.5, 0.268], ["H", 0.0, 0.8333, 0.268], ["H", 0.0, 0.3333, 0.268], ["Be", 0.5373, 0.3198, 0.7526], ["O", 0.8105, 0.3845, 0.7875], ["Be", 0.6739, 0.6566, 0.9497], ["O", 0.5901, 0.1442, 0.8104], ["Be", 0.221, 0.2189, 0.6759], ["O", 0.3431, 0.551, 0.9062], ["O", 0.8351, 0.7018, 0.6622], ["Be", 0.9611, 0.5121, 0.796], ["O", 0.5238, 0.0161, 0.9618], ["O", 0.32, 0.2736, 0.8417], ["O", 0.4855, 0.1602, 0.7478], ["O", 0.2498, 0.2198, 0.7101], ["Be", 0.0536, 0.6902, 0.8862], ["Be", 0.6391, 0.8704, 0.8433], ["La", 0.1371, 0.3082, 0.8192], ["Be", 0.812, 0.7461, 0.8988], ["Be", 0.8774, 0.0161, 0.8099], ["O", 0.6964, 0.8878, 0.7601], ["Be", 0.326, 0.2337, 0.8745], ["O", 0.8647, 0.8737, 0.8768], ["O", 0.7694, 0.6022, 0.7648], ["O", 0.1307, 0.4414, 0.8682], ["La", 0.5083, 0.7954, 0.9154], ["O", 0.9828, 0.9999, 0.6613], ["O", 0.6883, 0.8258, 0.9629], ["La", 0.4892, 0.1719, 0.6929], ["O", 0.1326, 0.8345, 0.6624], ["La", 0.9584, 0.8025, 0.8326], ["O", 0.3169, 0.1545, 0.961], ["O", 0.7923, 0.3216, 0.71], ["O", 0.8088, 0.6452, 0.9632], ["La", 0.1618, 0.5033, 0.6976], ["Be", 0.0225, 0.3029, 0.8846], ["La", 0.2426, 0.7402, 0.7899], ["Be", 0.1582, 0.8186, 0.7023], ["O", 0.5333, 0.5304, 0.6624], ["O", 0.3198, 0.6769, 0.9617], ["O", 0.0459, 0.3115, 0.7421], ["Be", 0.8715, 0.0506, 0.6779], ["O", 0.3495, 0.9559, 0.829], ["Be", 0.1753, 0.666, 0.9478], ["O", 0.9787, 0.9873, 0.9611], ["O", 0.8026, 0.0142, 0.9177], ["Be", 0.0166, 0.336, 0.9516], ["O", 0.2319, 0.264, 0.7732], ["O", 0.3242, 0.9321, 0.7122], ["O", 0.6909, 0.1981, 0.9173], ["O", 0.0779, 0.4881, 0.8105], ["O", 0.2671, 0.6983, 0.8455], ["O", 0.7486, 0.8621, 0.8179], ["Be", 0.6929, 0.8696, 0.7215], ["Be", 0.3782, 0.3711, 0.7185], ["O", 0.5253, 0.5318, 0.9649], ["Be", 0.831, 0.9585, 0.9477], ["O", 0.8565, 0.1915, 0.9639], ["O", 0.1027, 0.6594, 0.7171], ["O", 0.0228, 0.8512, 0.7092], ["Be", 0.4095, 0.6919, 0.8358], ["Be", 0.992, 0.8533, 0.674], ["O", 0.8386, 0.1671, 0.6613], ["O", 0.0195, 0.4931, 0.964], ["O", 0.1701, 0.3194, 0.6612], ["O", 0.9805, 0.5721, 0.8601], ["Be", 0.7223, 0.4785, 0.7913], ["Be", 0.6111, 0.1677, 0.9481], ["La", 0.3565, 0.1546, 0.7999], ["O", 0.1384, 0.6363, 0.9118], ["La", 0.0559, 0.0283, 0.7452], ["Be", 0.2004, 0.3492, 0.7496], ["O", 0.5501, 0.3859, 0.7847], ["Be", 0.8289, 0.1599, 0.8468], ["O", 0.9709, 0.4644, 0.6617], ["Be", 0.5109, 0.8426, 0.6735], ["Be", 0.3529, 0.9925, 0.7475], ["O", 0.3945, 0.5631, 0.8146], ["Be", 0.1109, 0.5507, 0.8459], ["Be", 0.8205, 0.1669, 0.9261], ["O", 0.3533, 0.6909, 0.6625], ["O", 0.0218, 0.0264, 0.8042], ["La", 0.5597, 0.6075, 0.7601], ["O", 0.3311, 0.4777, 0.7319], ["O", 0.155, 0.798, 0.962], ["O", 0.5425, 0.8612, 0.7088], ["O", 0.3169, 0.1705, 0.6588], ["O", 0.7451, 0.5249, 0.8305], ["O", 0.4869, 0.3205, 0.8868], ["O", 0.9247, 0.6968, 0.9049], ["Be", 0.2901, 0.8506, 0.8602], ["O", 0.6841, 0.7147, 0.7122], ["O", 0.5346, 0.4027, 0.7241], ["Be", 0.4942, 0.9851, 0.8141], ["O", 0.5087, 0.9872, 0.6601], ["La", 0.5575, 0.1395, 0.8716], ["O", 0.9599, 0.166, 0.8653], ["O", 0.8496, 0.1499, 0.8086], ["O", 0.6831, 0.3228, 0.6595], ["O", 0.7022, 0.0147, 0.8617], ["Be", 0.8423, 0.0092, 0.882], ["Be", 0.6539, 0.6839, 0.6767], ["O", 0.6569, 0.317, 0.9637], ["O", 0.154, 0.3341, 0.9636], ["La", 0.844, 0.4766, 0.9277], ["La", 0.5334, 0.5197, 0.8516], ["O", 0.2117, 0.1622, 0.8985], ["O", 0.2171, 0.9646, 0.7667], ["O", 0.0097, 0.6743, 0.7961], ["O", 0.7975, 0.2994, 0.8471], ["O", 0.5313, 0.7324, 0.8614], ["La", 0.8421, 0.591, 0.7164], ["Be", 0.651, 0.878, 0.7929], ["La", 0.3554, 0.3651, 0.931], ["Be", 0.836, 0.4629, 0.8463], ["Be", 0.7544, 0.2517, 0.8113], ["Be", 0.4288, 0.8762, 0.725], ["O", 0.652, 0.8256, 0.6598], ["O", 0.4232, 0.8953, 0.759], ["La", 0.7986, 0.1791, 0.7469], ["La", 0.139, 0.9502, 0.9219], ["Be", 0.2058, 0.5482, 0.8957], ["O", 0.842, 0.0213, 0.712], ["Be", 0.8217, 0.3198, 0.6747], ["O", 0.9719, 0.3135, 0.9168], ["O", 0.6634, 0.6614, 0.9141], ["O", 0.1448, 0.8469, 0.8713], ["O", 0.5206, 0.8562, 0.813], ["O", 0.4062, 0.9169, 0.8888]]}, "definitions": "The barrier for holes is the channel's valence edge less the insulator's, and that for electrons is the insulator's conduction edge less the channel's. By our own rule, the glass's valence edge passes over one filled level for every 20 anions, which in oxides usually puts it 0.2 to 0.7 eV under the highest, and with nitrogen can put it further. Its conduction edge passes over up to as many empty levels that are spread over fewer than ten atoms.", "run_times": ["r²SCAN and HSE06 on the channel's crystal (8 atoms): 8 s on 16 vCPUs (Intel Xeon).", "melt, quench and vibrations of the glass with PET-MAD, 6 runs (129 atoms): 2,774 to 3,009 s each on 4 vCPUs (AMD EPYC).", "r²SCAN relaxation of the glass in the DFT code, 6 runs (129 atoms): 213 to 464 s each on 16 vCPUs (AMD EPYC, Intel Xeon).", "levels of the glass in the DFT code, once with HSE06 and twice with dielectric-dependent PBE0, 6 runs (129 atoms): 229 to 921 s each on 16 vCPUs (AMD EPYC, Intel Xeon).", "melt and quench of the insulator on the channel with PET-MAD, 10 runs (294 atoms): 1,230 to 1,752 s each on 16 vCPUs (AMD EPYC, Intel Xeon).", "r²SCAN relaxation of the stack in the DFT code, 10 runs (390 atoms): 127 to 499 s each on 16 vCPUs (AMD EPYC, Intel Xeon)."]}